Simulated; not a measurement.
{"formula": "CaClF", "space_group": "P4/nmm", "property": "band gap under pressure", "method": {"name": "r²SCAN, from cells of slightly less and more volume with the shape and atoms relaxed, at 0 K", "program": "dft", "known_error": "In our tests of r²SCAN on nine mostly stiff crystals without moments, the gap's dE/d ln V was on average 1.0 eV from the measured one and its dE/dP 7 meV per GPa, though a soft crystal's error per GPa can be many times that."}, "notes": ["The remaining notes are on the crystal's structure and ground state.", "The gap of a halide in r²SCAN is typically 25 to 35% too narrow, by our tests."], "caution": "Some of these results are doubtful; see the notes after them.", "values": {"gap_slope_with_pressure_meV_per_GPa": -0.7, "gap_slope_with_log_volume_eV": 0.04, "least_direct_gap_slope_with_log_volume_eV": 0.06, "hydrostatic_bulk_modulus_GPa": 53.8}, "structure": {"origin_choice": 2, "cell": {"a": 3.867, "c": 6.871}, "sites": [["Ca", "2c", 0.25, 0.25, 0.1932], ["Cl", "2c", 0.25, 0.25, 0.6465], ["F", "2a", 0.75, 0.25, 0]], "relaxed_in": "r²SCAN", "starting_structure": "a measured one from the Crystallography Open Database"}, "ground_state": {"method": "r²SCAN", "program": "dft", "energy_above_hull_meV_per_atom": 0, "band_gap_eV": 6.28, "magnetic_order": "none"}, "notes_on_the_results": {"notes": ["With 2% less and more volume (steps of 0.02 in ln V), and the shape and atoms relaxed, the pressure changes by +1.18 and −0.97 GPa, which is a bulk modulus of 53.8 GPa. Each 1% of volume changes a by 0.17% and c by 0.67%.", "The r²SCAN gap changes by −1 meV when squeezed and by +1 meV when stretched, so dE/d ln V is 0.04 eV and dE/dP is −0.7 meV per GPa.", "The least direct gap changes by −5 meV when squeezed and by −3 meV when stretched, so its dE/d ln V is 0.06 eV and its dE/dP is −1.1 meV per GPa. The two sides differ, so that slope is rough.", "A slope of under 1 eV in the volume is within the method's error, so even its sign is unsure."]}, "run_times": {"this_property": ["r²SCAN relaxation in a fixed cell, 7 runs (6 atoms, 384 k-points): from 6 s (1 step) to 12 s (4 steps) on 4 vCPUs (AMD EPYC), summing to 68 s.", "r²SCAN single point with band energies, 3 runs (6 atoms, 100 k-points, bands at 43 k-points): 5 to 7 s each on 4 vCPUs (AMD EPYC), summing to 18 s.", "Together these used 5.7 vCPU-minutes."]}}